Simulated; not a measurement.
{"step": "CH3C(C)CH2* → CH2C(C)CH2* + H*", "face": "Al₃Ta(110)", "about": "Part of a network of reactions for the thermal atomic layer deposition of Al3Ta on itself. The slab was cut from the crystal at rev-vdW-DF2's lattice (a = 3.846, c = 8.550 Å), and is 8.1 Å thick, with its lowest 57% of atoms held and Al outermost. In rev-vdW-DF2 it had the lowest surface energy of 23 endings of 9 low-index faces that aren't polar, each in its smallest cell, at chemical potentials midway between those of the film's equilibria with its two neighbouring solids. In rev-vdW-DF2's tests of this slab with Cl, CO and an adatom, a finer k-mesh than the energies' moved an energy of adsorption by up to 0.01 eV (0.7%), a wider cell (where the site was the same) by 0.01 eV (0.6%), and more held layers by 0.04 eV (2.3%), where the percentages are of those energies' mean size.", "method": "Plane-wave PAW DFT in our DFT code. rev-vdW-DF2 made the structures and vibrations, from starts that learned potentials proposed, and r²SCAN+rVV10, optB88-vdW and RPBE are single points on those structures. optB88-vdW is close kin to rev-vdW-DF2, so their agreement shows little, and RPBE has no dispersion, so it binds large fragments too weakly. A star marks what is adsorbed. Each fragment is alone in its cell on a clean face, where a film that grows is crowded and rough. Energies are electronic, with no zero-point energy unless they say so. The slab is Al66Ta18, with its lowest 48 atoms held, in a cell of 1.40 nm² by 25 Å, with a dipole correction. Its k-mesh is 2×2 shifted for structures and 3×3 for energies, which are extrapolated from a Gaussian smearing of 0.2 eV. Each energy had a search for lower electronic states. rev-vdW-DF2's also tested for a magnet, and the other methods have spin only where it found one. Wavenumbers are with the slab held still, so by the reduced mass the stretch of a bond to one of its atoms is too low, by up to about half where that atom is much the lighter. Reactants and products are each at their lowest found, and apart, from runs that aren't among those timed here. Atoms count as bonded within 1.22 times the sum of their covalent radii plus 0.1 Å, and hollows of different stacking aren't told apart.", "search": "The learned potential PET-MAD began 18 scans and 40 guesses with the bonds half made, and refined the lowest, which it also tried at 24 other places. Another learned potential climbed from 32 copies of the lowest tops. DFT tried 2 of the lowest paths, and a lower one may exist. Moves between sites and conformers are taken to be faster than the step. One calculator jumped between all these structures, which is the likely cause of any warning on its trajectory's energy.", "known_errors": ["Against 15 barriers of small molecules on Ru, Rh, Ir and NiAl, derived from measurements (three are those of functionals that match molecular beams, one of them RPBE), the mean absolute error was 0.41 eV (46% of the mean size) in rev-vdW-DF2, 0.50 (55%) in r²SCAN+rVV10, 0.35 (39%) in optB88-vdW and 0.16 (18%) in RPBE. On average rev-vdW-DF2 put the 7 from the gas 0.56 eV (77%) too low, the 5 splittings on the surface 0.29 eV (31%) too low and the 3 recombinations 0.28 eV (22%) too high. In rev-vdW-DF2, 29 differences between them of over 0.2 eV (0.87 on average) were 58% off, and 86% had the right sign. So rev-vdW-DF2 missed our pass mark (0.2 eV and 25%, with differences under 50% off and 85% right in sign). RPBE met it. Trends between faces are barely tested. No measured case had a halogen, a precursor or a large ligand, or was on Mo or a silicide.", "A random 162 steps were searched again on PET-MAD alone, about three times as hard and from another seed. In rev-vdW-DF2 its top was over 0.1 eV lower (about 14% of a typical barrier) in 24, and that much higher in 11. Only 10 of the lower ones were converged saddles that lead to the products, and those were at most 0.5 eV lower.", "As a test of the program alone, VASP made r²SCAN+rVV10 single points on the same structures for 1099 steps of smaller fragments without spin. Its barriers differed from our DFT code's by a mean 0.004 eV (0.6% of their mean size), and by at most 0.03."], "outcome": "The top is a saddle that was converged on DFT's forces, with a negative curvature along its mode. DFT relaxations from its two sides gave the structures before and after it. Those could stop at 0.05 eV/Å, so either may be a shelf and no true minimum.", "top_above_the_reactants_eV": {"rev-vdW-DF2": 1.32, "r²SCAN+rVV10": 1.5, "optB88-vdW": 1.3, "RPBE": 1.34, "range": "0.20 eV, 15% of their mean size (0.20 eV without RPBE)"}, "reaction_energy_eV": {"rev-vdW-DF2": 0.47, "r²SCAN+rVV10": 0.54, "optB88-vdW": 0.45, "RPBE": 0.54, "range": "0.09 eV, 18% of their mean size (0.09 eV without RPBE)", "signs": "agree"}, "rates": {"about": "By transition-state theory, at kT/h over the highest in free energy of the top and the two sides, with no tunnelling, diffusion or count of equivalent paths. Where two fragments meet, a constant is per site, and is to be multiplied by both coverages. The adsorbate's atoms vibrate harmonically on a rigid slab, with imaginary modes and those under 50 cm⁻¹ raised to that, which understates the entropy of what is loosely bound.", "°C": [200, 300, 400], "forward": {"rev-vdW-DF2_zero_point_change_to_the_top_eV": -0.19, "rev-vdW-DF2_prefactor_over_the_top_at_300_°C_per_s": "5.5e+12", "log10_rate_constant_per_s": {"rev-vdW-DF2": [0.6, 2.8, 4.4], "r²SCAN+rVV10": [-1.3, 1.2, 3.0], "optB88-vdW": [0.8, 2.9, 4.5], "RPBE": [0.3, 2.6, 4.1], "range": [2.1, 1.7, 1.5], "range_without_RPBE": [2.1, 1.7, 1.5]}}, "backward": {"rev-vdW-DF2_zero_point_change_to_the_top_eV": -0.04, "rev-vdW-DF2_prefactor_over_the_top_at_300_°C_per_s": "1.9e+13", "log10_rate_constant_per_s": {"rev-vdW-DF2": [4.6, 6.1, 7.3], "r²SCAN+rVV10": [3.3, 5.1, 6.4], "optB88-vdW": [4.5, 6.1, 7.2], "RPBE": [5.0, 6.5, 7.6], "range": [1.7, 1.4, 1.2], "range_without_RPBE": [1.3, 1.0, 0.9]}}}, "in_rev-vdW-DF2": {"apart": {"CH3C(C)CH2*": "C to 2 Al and 1 Ta; C to 1 Al", "CH2C(C)CH2*": "C to 2 Al and 1 Ta; C to 1 Al (×2)", "H*": "H to 2 Al"}, "along_the_path": {"before": {"eV_against_the_top_on_the_structures_mesh": -1.3, "parting_C6–H8_Å": 1.1, "bonded": "C to 2 Al and 1 Ta; C to 1 Al"}, "top": {"eV_against_the_top_on_the_structures_mesh": 0.0, "parting_C6–H8_Å": 1.91, "bonded": "C to 2 Al and 1 Ta; C to 1 Al; H to 1 Al"}, "after": {"eV_against_the_top_on_the_structures_mesh": -0.89, "parting_C6–H8_Å": 2.79, "bonded": "C to 2 Al and 1 Ta; C to 1 Al (×2); H to 2 Al"}}, "at_the_top": {"bonds_to_the_slab_Å": {"C1–Al(s)": [1.99, 2.01], "C1–Ta(s)": [2.26], "C3–Al(s)": [2.1], "H8–Al(s)": [1.69]}, "own_bonds_Å": {"C1–C2": 1.46, "C2–C3": 1.48, "C3–H4": 1.1, "C3–H5": 1.1, "C2–C6": 1.38, "C6–H7": 1.09, "C6–H9": 1.09}, "bader_charge_e": -2.71, "bader_charges_e": {"C1": -1.65, "C2": 0.03, "C3": -0.55, "H4": 0.0, "H5": -0.01, "C6": -0.06, "H7": 0.01, "H8": -0.52, "H9": 0.03}, "work_function_eV": {"clean": 4.01, "with_it": 4.21}, "d_band_centre_of_the_bonded_atoms_when_clean_eV": 0.47, "largest_move_of_a_slab_atom_Å": 0.33, "wavenumbers_cm-1": "481i 123 198 236 262 328 351 409 495 540 629 654 714 817 889 942 995 1041 1220 1233 1368 1402 1491 2910 3011 3037 3129", "structure_Å": "C1 0.00 0.00 0.79; C2 0.20 -0.84 1.96; C3 1.37 -1.75 2.03; H4 1.42 -2.31 2.97; H5 2.32 -1.21 1.87; C6 -0.85 -1.08 2.83; H7 -1.75 -0.47 2.79; H8 -1.48 -2.51 1.74; H9 -0.73 -1.76 3.67; Ta(s) -0.03 -0.89 -1.29; Al(s) -1.46 1.20 0.15; Al(s) 1.42 1.24 0.08; Al(s) 1.33 -2.92 0.28; Al(s) -1.44 -3.07 0.14"}}, "run_times": ["a search for a fragment's poses with the learned potential PET-MAD (93 atoms): 751 s on 16 vCPUs (AMD EPYC).", "a search for a step's saddles with the learned potential PET-MAD (93 atoms): 818 s on 16 vCPUs (AMD EPYC).", "rev-vdW-DF2 search for a saddle and its ends in our DFT code, with the learned potential PET-MAD choosing the steps (93 atoms): 656 s on 16 vCPUs (AMD EPYC).", "rev-vdW-DF2 relaxation of a slab in our DFT code (84 atoms): 35 s on 16 vCPUs (AMD EPYC).", "rev-vdW-DF2 single point on a slab in our DFT code, with a search for lower electronic states, 3 runs (84 to 93 atoms): 18 to 240 s each on 16 vCPUs (AMD EPYC).", "r²SCAN+rVV10 single point on a slab in our DFT code, with a search for lower electronic states, 2 runs (84 to 93 atoms): 126 to 166 s each on 16 vCPUs (AMD EPYC).", "optB88-vdW single point on a slab in our DFT code, with a search for lower electronic states, 2 runs (84 to 93 atoms): 29 to 49 s each on 16 vCPUs (AMD EPYC).", "RPBE single point on a slab in our DFT code, with a search for lower electronic states, 2 runs (84 to 93 atoms): 28 to 43 s each on 16 vCPUs (AMD EPYC).", "searches for saddles and their ends with a learned potential, and not DFT (93 atoms): 19 s on one shared H100.", "rev-vdW-DF2 force constants of an adsorbate by finite differences in our DFT code, 2 runs (93 atoms): 331 to 1,879 s each on 16 vCPUs (AMD EPYC, Intel Xeon)."]}